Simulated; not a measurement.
{"formula": "K3CoO2", "space_group": "Pnma", "property": "band gap", "method": {"name": "HSE06, without phonons or spin–orbit coupling", "program": "dft", "known_error": "In our tests on 44 magnetic insulators of 3d metals, HSE06 missed the measured gap, mostly an edge of absorption, by 0.7 eV on average, and was usually too wide."}, "notes": ["HSE06's band edges were sought on its k-mesh, at points where the ground state's bands lie at or near their edges, and where its own levels pointed to a narrower gap. So a place that symmetry doesn't fix is usually taken from those bands, and is only rough.", "Excitations within a partly filled d shell can absorb light far below this gap.", "Coordinates of k are in the reciprocal axes of the conventional cell.", "The remaining notes are on the crystal's structure and ground state.", "r²SCAN can choose the wrong magnetic order, or give one to a crystal that really has none."], "values": {"band_gap_eV": 2.92, "gap_type": "indirect, but nearly direct", "valence_top_at": "zone-boundary point k = (0, 0.5, 0.5)", "conduction_bottom_at": "near k = (0, 0.43, 0.19)", "least_direct_gap_eV": 2.93, "least_direct_gap_at": "near k = (0, 0.43, 0.19)"}, "structure": {"cell": {"a": 11.833, "b": 7.258, "c": 5.971}, "sites": [["K", "4c", 0.0964, 0.25, 0.2206], ["K", "8d", 0.1385, 0.0002, 0.6692], ["Co", "4c", 0.3815, 0.25, 0.6808], ["O", "4c", 0.2826, 0.25, 0.463], ["O", "4c", 0.4732, 0.25, 0.9096]], "relaxed_in": "r²SCAN", "starting_structure": "a calculated one from the Materials Project"}, "ground_state": {"method": "r²SCAN", "program": "dft", "energy_above_hull_meV_per_atom": 0, "band_gap_eV": 1.56, "magnetic_order": "antiferromagnetic"}, "run_times": {"this_property": ["HSE06 single point with band energies (24 atoms, 18 k-points, bands at 9 k-points, spin-polarised): 4.4 min on 16 vCPUs (AMD EPYC)."]}}